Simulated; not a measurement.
{"formula": "VCuSb", "space_group": "P4/nmm", "property": "magnetocrystalline anisotropy and orbital moments", "method": {"name": "r²SCAN with spin–orbit coupling, in the projected form, by second variation, summed by tetrahedra", "program": "dft", "known_error": "On 20 ferromagnetic metals in our tests, given their measured structures and orders, it had the measured easy direction for 16 and the anisotropy constant within a factor of two for 10, but another order can reverse its sign. r²SCAN has no unique form for spins that can tilt. On 60 random magnets with small cells, in the DFT code but with smearing, older PAW data and coarser k-meshes, the spin–orbit part in its multicollinear form, which we trust less, differed from the projected form's by a median of 21%, and had the other sign for 6. In the projected form, second variation came within 10% of self-consistent runs for 56 of the 58 of those that had both."}, "notes": ["In the calculated order, spins are opposed in all of the V–V pairs at 2.76 Å and in none at 3.91 Å. The real crystal's pattern can be another.", "The anisotropy is for 0 K, and includes the dipolar energy. We haven't tested the orbital moments against measurements."], "caution": "The crystal's structure or ground state is in some doubt; see the notes after the results.", "values": {"anisotropy_constant_MJ_per_m3": 0.39, "anisotropy_energy_meV_per_magnetic_atom": 0.12, "easy_axis": "c", "direction_is_clear_of_the_k_point_error": true, "orbital_moments_μB": {"spins along c": {"V": -0.024}, "spins along a": {"V": -0.016}}}, "structure": {"origin_choice": 2, "cell": {"a": 3.907, "c": 6.559}, "sites": [["V", "2a", 0.75, 0.25, 0], ["Cu", "2c", 0.25, 0.25, 0.2824], ["Sb", "2c", 0.25, 0.25, 0.6936]], "relaxed_in": "r²SCAN", "starting_structure": "a calculated one from the Alexandria database"}, "ground_state": {"method": "r²SCAN", "program": "dft", "energy_above_hull_meV_per_atom": 44, "magnetic_order": "antiferromagnetic"}, "notes_on_the_results": {"notes": ["Spin–orbit coupling is added to the collinear state by second variation. In r²SCAN the spin moments within atomic spheres are V ±1.38 μB.", "The easy axis is c. Spins at right angles to it, along a, cost 0.122 meV per magnetic atom more, so K = 0.391 MJ/m³, to within about 0.056 from the k-points and how they are summed.", "In meV per magnetic atom, the energy along a less that along c is made of +0.102 from spin–orbit coupling in second variation with smearing, +0.009 from removing the smearing and +0.012 from the dipolar fields between the atoms (without a sample's shape). Half the change in each element's spin–orbit energy is V +0.034, Cu +0.053, Sb +0.018. That splits what two elements cause together equally between them, and would add up to the first part if second order were exact.", "Orbital moments are means over a site's atoms, projected on orthogonalised (Löwdin) atomic orbitals, in second variation, and positive where parallel to the atom's spin.", "The dipolar part is summed over the spin density of the run without spin–orbit coupling. It leaves out each atom's field on itself, taking an atom to be all the points that lie nearest to it.", "In its projected form, r²SCAN sees the spin density only along the direction that is being tested, so a tilt of the spins away from that direction has no exchange field.", "The finest k-mesh has 11,664 points. The directions' energies are summed on it by tetrahedra, which have no smearing but converge more slowly with the k-mesh. The density, the spin and orbital moments and the elements' shares have a Gaussian smearing of 0.1 eV. The PAW data and the cutoff, of 495 eV, are the defaults of the DFT code.", "The remaining notes are on the crystal's structure and ground state.", "Only some starts reach its moments, and DFT often gives such a metal moments that the real one lacks, so this one's may not be real."]}, "run_times": {"this_property": ["r²SCAN single point (6 atoms, 432 k-points, spin-polarised): 13 s on 4 vCPUs (Intel Xeon).", "NumPy and SciPy, dipolar sum over the spin density: 2 s on 4 vCPUs (Intel Xeon).", "r²SCAN single point with force-theorem magnetic anisotropy, continued from the converged state, 2 runs (6 atoms, 432 k-points, spin-polarised): 1.9 min (3,456-point k-mesh for the non-self-consistent bands) and 5.1 min (11,664-point k-mesh for the non-self-consistent bands) on 4 vCPUs (Intel Xeon).", "Together these used 29 vCPU-minutes."]}}